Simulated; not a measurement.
{"formula": "Cu2MgSiSeS3", "space_group": "Cm", "property": "Raman spectrum", "method": {"name": "harmonic modes at Γ, from force constants, Born charges and Raman tensors by perturbation theory in r²SCAN, with Placzek's formula for a powder's areas at 532 nm and 300 K, off resonance", "program": "The DFT code, with our own scripts for the modes, their symmetries and their areas", "known_error": "In our tests on 40 insulators, half of 110 measured Raman lines were met within 1.4%, and nine in ten within 7%; the line of largest area was the one that is measured strongest in 8 of 10 crystals (whose spectra we took from memory), and no efficiency was set against a measured one."}, "notes": ["Strongest means of largest area. Widths aren't calculated, and a narrow line may stand taller.", "Only a few kinds of bond are examined in naming a mode's motion, so it may also stretch others.", "The remaining notes are on the crystal's structure and ground state.", "r²SCAN puts Cu's and Ag's filled d levels too high, so such a compound's gap is typically 0.6 to 1.1 eV too narrow, and can close."], "caution": "Some of these results are doubtful; see the notes after them.", "values": {"lines_allowed_by_symmetry": 21, "strongest_line_cm-1": 274, "strongest_line_percent_of_area": 18, "strongest_line_efficiency_1e-9_per_cm_per_sr": 780, "total_efficiency_1e-9_per_cm_per_sr": 4200, "lines": [{"frequency_cm-1": 77, "symmetry": "A′", "area_percent_of_strongest": 8, "kinetic_energy_and_motion": "Cu 44%, Se 28%"}, {"frequency_cm-1": 82, "symmetry": "A″", "area_percent_of_strongest": 3, "kinetic_energy_and_motion": "Cu 82%"}, {"frequency_cm-1": 89, "symmetry": "A″", "area_percent_of_strongest": "<1", "kinetic_energy_and_motion": "Cu 40%, S 34%, Mg 21%"}, {"frequency_cm-1": 110, "symmetry": "A′", "area_percent_of_strongest": 3, "kinetic_energy_and_motion": "Cu 76%"}, {"frequency_cm-1": 114, "symmetry": "A″", "area_percent_of_strongest": "<1", "kinetic_energy_and_motion": "Cu 84%"}, {"frequency_cm-1": 142, "symmetry": "A′", "area_percent_of_strongest": 7, "kinetic_energy_and_motion": "Cu 37%, Mg 31%"}, {"frequency_cm-1": 162, "symmetry": "A′", "area_percent_of_strongest": 8, "kinetic_energy_and_motion": "Se 27%, Cu 25%, Mg 20%"}, {"frequency_cm-1": 185, "symmetry": "A″", "area_percent_of_strongest": 29, "kinetic_energy_and_motion": "Se 62%, Cu 31%"}, {"frequency_cm-1": 204, "symmetry": "A′", "area_percent_of_strongest": 16, "kinetic_energy_and_motion": "S 39%, Cu 29%, Se 17%"}, {"frequency_cm-1": 237, "symmetry": "A″", "area_percent_of_strongest": 28, "kinetic_energy_and_motion": "S 55%, Si 15%"}, {"frequency_cm-1": 251, "symmetry": "A′", "area_percent_of_strongest": 20, "kinetic_energy_and_motion": "S 39%, Mg 36%, Se 23%"}, {"frequency_cm-1": 274, "symmetry": "A′", "area_percent_of_strongest": 100, "kinetic_energy_and_motion": "S 68%"}, {"frequency_cm-1": 276, "symmetry": "A″", "area_percent_of_strongest": 61, "kinetic_energy_and_motion": "S 90%"}, {"frequency_cm-1": 305, "symmetry": "A″", "area_percent_of_strongest": 37, "kinetic_energy_and_motion": "S 90%"}, {"frequency_cm-1": 306, "symmetry": "A′", "area_percent_of_strongest": 46, "kinetic_energy_and_motion": "S 64%, Mg 28%"}, {"frequency_cm-1": 326, "symmetry": "A″", "area_percent_of_strongest": 18, "kinetic_energy_and_motion": "Mg 57%, S 41%"}, {"frequency_cm-1": 332, "symmetry": "A′", "area_percent_of_strongest": 94, "kinetic_energy_and_motion": "S 52%, Mg 22%"}, {"frequency_cm-1": 358, "symmetry": "A′", "area_percent_of_strongest": 52, "kinetic_energy_and_motion": "S 66%, Mg 26%"}, {"frequency_cm-1": 445, "symmetry": "A′", "area_percent_of_strongest": 10, "kinetic_energy_and_motion": "Si 63%, S 32%; stretches Si–Se and Si–S"}, {"frequency_cm-1": 477, "symmetry": "A″", "area_percent_of_strongest": 1, "kinetic_energy_and_motion": "Si 59%, S 41%; stretches Si–S"}, {"frequency_cm-1": 494, "symmetry": "A′", "area_percent_of_strongest": "<1", "kinetic_energy_and_motion": "Si 63%, S 37%; stretches Si–S"}], "optical_modes_by_where_symmetry_allows_them": {"Raman and infrared": "12A′ + 9A″"}, "mean_electronic_permittivity": 6.32}, "structure": {"cell": {"a": 7.73, "b": 7.718, "c": 6.441, "beta": 126.28}, "sites": [["Cu", "4b", 0, 0.236, 0], ["Mg", "2a", 0.4921, 0, 0.4727], ["Si", "2a", 0.9837, 0, 0.4826], ["Se", "2a", 0.3494, 0, 0.746], ["S", "2a", 0.8867, 0, 0.7336], ["S", "4b", 0.3639, 0.2769, 0.234]], "relaxed_in": "r²SCAN", "starting_structure": "a calculated one from the Open Quantum Materials Database"}, "ground_state": {"method": "r²SCAN", "program": "dft", "energy_above_hull_meV_per_atom": 15, "magnetic_order": "none"}, "notes_on_the_results": {"notes": ["The line at 332 cm⁻¹ is 94% as strong as the strongest, so a small error could make them change places.", "In the vibration at 274 cm⁻¹, with the largest move of an atom taken as 0.1 Å, the first-order changes of length include +0.04 Å for Si–Se (2.28 Å long), −0.12 to +0.10 Å for Cu–S (2.29 Å long), −0.02 to +0.01 Å for Mg–S (2.46 to 2.47 Å long) and −0.06 Å for Mg–Se (2.57 Å long).", "For the three strongest lines, the sites with at least 15% of the kinetic energy are: S2 (65%) in the A′ line at 274 cm⁻¹; S1 (31%), Mg (22%) and S2 (21%) in the A′ line at 332 cm⁻¹; S1 (57%) and S2 (34%) in the A″ line at 276 cm⁻¹. An element's sites are numbered in the structure's order.", "With a least direct gap of only 1.89 eV in r²SCAN, the Raman strengths are rough, and in our test a gap of 1.2 eV gave ZnO the wrong strongest line. They grow fast as a gap narrows, so any error in the gap shows in them, and a laser of 2.33 eV that is near the real gap, or above it, gives other strengths, by resonance.", "Polar modes are given at their transverse frequencies, with only the Raman area that is scattered within about 15 cm⁻¹ of those. Their longitudinal and oblique waves scatter at other frequencies, up to 527 cm⁻¹, and are left out of the lines, the total and the shares.", "A separate calculation of its harmonic spectrum, by frozen waves, found no imaginary mode at its own wavevectors."]}, "run_times": {"this_property": ["r²SCAN DFPT Γ-point phonons, permittivity and Born charges with their ground state (8 atoms, 100 k-points, further k-points of its own for the field's response): 38 s on 16 vCPUs (AMD EPYC).", "r²SCAN DFPT Raman tensors and χ⁽²⁾ with their ground state (8 atoms, 100 k-points, 294-point k-mesh for the density and further k-points of its own for the field's response): 3.7 min on 16 vCPUs (AMD EPYC).", "Together these used 70 vCPU-minutes."]}}